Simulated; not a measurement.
{"material": "amorphous B₀.₉Mg₀.₁O₁.₄₅ on GaN", "family": "amorphous insulators on GaN and silicon carbide", "design": {"channel": "GaN", "host": "B", "guest": "Mg", "share": 0.1, "nitrogen": 0}, "what": "one periodic stack of amorphous B₀.₉Mg₀.₁O₁.₄₅ and GaN(0001), with two interfaces", "formula": "Ga120Mg6B52H18N120O93", "method": "Quenched from the melt with the learned potential PET-MAD, and partly relaxed in r²SCAN with the channel's inner planes held. The barriers use this stack's line-up, HSE06 edges for the channel, and dielectric-dependent PBE0 edges for the vibrating glass. The channel is two mirrored halves, whose backs are capped with hydrogen and face each other across a gap.", "check_against_measurements": {"summary": "Barriers for holes were compared with 18 photoemission values from three groups, mostly of simple oxides on GaN. A change of insulator within one group's values was 0.63 eV off, against 1.03 eV for predicting no change, but among the metal oxides alone it was hardly better than predicting no change. Barriers for electrons failed the same check (1.6 eV off, no better than no change), and oxynitrides, the interface's own dipole and the other properties are unchecked.", "properties": {"barrier for holes": {"bar": "missed, with an error in a change of 0.63 eV, where 0.5 was allowed and predicting no change gives 1.03", "least_change_taken_as_resolved": "0.65 eV"}}, "failed": {"barrier for electrons": "an error in a change of 1.63 eV, against a bar of 0.50 and 1.60 for predicting no change"}}, "known_limit": "Against 12 measured cases on GaN and SiC, ten of this method's conduction edges were within about 0.8 eV, as often high as low. MgO's was about 3 eV too low, and that of an oxide of Al and Ti 1.5 eV too high. So a change in the barrier for electrons between insulators was no better than predicting none.", "caveats": ["By our own rule, a cell is partly crystallised if its cations' strongest Bragg peak is over half a perfect crystal's. Glassy ones have 0.15 to 0.4 of it, and some lie between.", "The hybrid's gaps of these glasses can miss those of real films by about 2 eV either way. Silica's is 9.9 eV against a measured 8.9 (Afanas'ev and Stesmans, 2000), and MgO's barriers on GaN are 2.3 eV for holes and 0.1 for electrons, against a measured 1.2 and 2.8 (Supardan and colleagues, 2019)."], "quench_ps": 14.1, "partly_crystallised": false, "strongest_bragg_peak_of_the_cations": 0.144, "barriers_ev": {"electrons": 4.388, "holes": 2.005}, "r2scan_gap_at_one_k_point_ev": 1.883, "largest_force_left_ev_angstrom": 0.241, "structure_from_learned_potential": {"lattice_angstrom": [[9.567, 5.524, 0.0], [-9.567, 5.524, 0.0], [0.0, 0.0, 49.864]], "sites_fractional": [["Ga", 0.9944, 0.4951, 0.5625], ["Ga", 0.1709, 0.8308, 0.5581], ["Ga", 0.0028, 0.9981, 0.5629], ["Ga", 0.1637, 0.3329, 0.5606], ["Ga", 0.3287, 0.6697, 0.562], ["Ga", 0.3349, 0.1668, 0.5632], ["Ga", 0.4979, 0.5, 0.562], ["Ga", 0.6607, 0.829, 0.5655], ["Ga", 0.5114, 0.0011, 0.5627], ["Ga", 0.6722, 0.3359, 0.562], ["Ga", 0.8353, 0.6682, 0.5592], ["Ga", 0.8339, 0.1606, 0.5661], ["N", 0.1598, 0.6596, 0.5483], ["N", 0.339, 0.0009, 0.5504], ["N", 0.1681, 0.1652, 0.5499], ["N", 0.3321, 0.5025, 0.5501], ["N", 0.4988, 0.829, 0.5493], ["N", 0.5014, 0.3335, 0.5505], ["N", 0.6665, 0.6648, 0.5495], ["N", 0.832, 0.993, 0.5519], ["N", 0.6737, 0.1708, 0.5495], ["N", 0.8338, 0.5028, 0.5485], ["N", 0.0033, 0.8335, 0.5481], ["N", 0.9965, 0.3304, 0.5494], ["Ga", 0.1654, 0.6644, 0.5097], ["Ga", 0.3356, 0.0013, 0.5106], ["Ga", 0.1667, 0.166, 0.5106], ["Ga", 0.3332, 0.5007, 0.5106], ["Ga", 0.5005, 0.8328, 0.5107], ["Ga", 0.5008, 0.3336, 0.5109], ["Ga", 0.6663, 0.6671, 0.5105], ["Ga", 0.8325, 0.9992, 0.5119], ["Ga", 0.6686, 0.1674, 0.5109], ["Ga", 0.8336, 0.5, 0.5099], ["Ga", 0.0, 0.8338, 0.5095], ["Ga", 0.9983, 0.3323, 0.5108], ["N", 0.0, 0.5, 0.4978], ["N", 0.1667, 0.8333, 0.4978], ["N", 0.0, 0.0, 0.4978], ["N", 0.1667, 0.3333, 0.4978], ["N", 0.3333, 0.6667, 0.4978], ["N", 0.3333, 0.1667, 0.4978], ["N", 0.5, 0.5, 0.4978], ["N", 0.6667, 0.8333, 0.4978], ["N", 0.5, 0.0, 0.4978], ["N", 0.6667, 0.3333, 0.4978], ["N", 0.8333, 0.6667, 0.4978], ["N", 0.8333, 0.1667, 0.4978], ["Ga", 0.0, 0.5, 0.4585], ["Ga", 0.1667, 0.8333, 0.4585], ["Ga", 0.0, 0.0, 0.4585], ["Ga", 0.1667, 0.3333, 0.4585], ["Ga", 0.3333, 0.6667, 0.4585], ["Ga", 0.3333, 0.1667, 0.4585], ["Ga", 0.5, 0.5, 0.4585], ["Ga", 0.6667, 0.8333, 0.4585], ["Ga", 0.5, 0.0, 0.4585], ["Ga", 0.6667, 0.3333, 0.4585], ["Ga", 0.8333, 0.6667, 0.4585], ["Ga", 0.8333, 0.1667, 0.4585], ["N", 0.1667, 0.6667, 0.4457], ["N", 0.3333, 1.0, 0.4457], ["N", 0.1667, 0.1667, 0.4457], ["N", 0.3333, 0.5, 0.4457], ["N", 0.5, 0.8333, 0.4457], ["N", 0.5, 0.3333, 0.4457], ["N", 0.6667, 0.6667, 0.4457], ["N", 0.8333, 1.0, 0.4457], ["N", 0.6667, 0.1667, 0.4457], ["N", 0.8333, 0.5, 0.4457], ["N", 0.0, 0.8333, 0.4457], ["N", 1.0, 0.3333, 0.4457], ["Ga", 0.1667, 0.6667, 0.4064], ["Ga", 0.3333, 1.0, 0.4064], ["Ga", 0.1667, 0.1667, 0.4064], ["Ga", 0.3333, 0.5, 0.4064], ["Ga", 0.5, 0.8333, 0.4064], ["Ga", 0.5, 0.3333, 0.4064], ["Ga", 0.6667, 0.6667, 0.4064], ["Ga", 0.8333, 1.0, 0.4064], ["Ga", 0.6667, 0.1667, 0.4064], ["Ga", 0.8333, 0.5, 0.4064], ["Ga", 0.0, 0.8333, 0.4064], ["Ga", 1.0, 0.3333, 0.4064], ["N", 0.0, 0.5, 0.3936], ["N", 0.1667, 0.8333, 0.3936], ["N", 0.0, 0.0, 0.3936], ["N", 0.1667, 0.3333, 0.3936], ["N", 0.3333, 0.6667, 0.3936], ["N", 0.3333, 0.1667, 0.3936], ["N", 0.5, 0.5, 0.3936], ["N", 0.6667, 0.8333, 0.3936], ["N", 0.5, 0.0, 0.3936], ["N", 0.6667, 0.3333, 0.3936], ["N", 0.8333, 0.6667, 0.3936], ["N", 0.8333, 0.1667, 0.3936], ["Ga", 0.0, 0.5, 0.3543], ["Ga", 0.1667, 0.8333, 0.3543], ["Ga", 0.0, 0.0, 0.3543], ["Ga", 0.1667, 0.3333, 0.3543], ["Ga", 0.3333, 0.6667, 0.3543], ["Ga", 0.3333, 0.1667, 0.3543], ["Ga", 0.5, 0.5, 0.3543], ["Ga", 0.6667, 0.8333, 0.3543], ["Ga", 0.5, 0.0, 0.3543], ["Ga", 0.6667, 0.3333, 0.3543], ["Ga", 0.8333, 0.6667, 0.3543], ["Ga", 0.8333, 0.1667, 0.3543], ["N", 0.1667, 0.6667, 0.3415], ["N", 0.3333, 1.0, 0.3415], ["N", 0.1667, 0.1667, 0.3415], ["N", 0.3333, 0.5, 0.3415], ["N", 0.5, 0.8333, 0.3415], ["N", 0.5, 0.3333, 0.3415], ["N", 0.6667, 0.6667, 0.3415], ["N", 0.8333, 1.0, 0.3415], ["N", 0.6667, 0.1667, 0.3415], ["N", 0.8333, 0.5, 0.3415], ["N", 0.0, 0.8333, 0.3415], ["N", 1.0, 0.3333, 0.3415], ["H", 0.3333, 1.0, 0.321], ["H", 0.1667, 0.1667, 0.321], ["H", 0.3333, 0.5, 0.321], ["H", 0.5, 0.8333, 0.321], ["H", 0.6667, 0.6667, 0.321], ["H", 0.6667, 0.1667, 0.321], ["H", 0.8333, 0.5, 0.321], ["H", 0.0, 0.8333, 0.321], ["H", 1.0, 0.3333, 0.321], ["Ga", 0.0045, 0.4975, 0.9987], ["Ga", 0.1636, 0.8317, 0.0002], ["Ga", 0.0038, 0.0009, 0.0024], ["Ga", 0.172, 0.3387, 0.0024], ["Ga", 0.3311, 0.6659, 0.9985], ["Ga", 0.3305, 0.1674, 0.9988], ["Ga", 0.4992, 0.497, 0.0009], ["Ga", 0.6646, 0.8239, 0.0006], ["Ga", 0.5061, 0.0067, 0.0026], ["Ga", 0.6651, 0.3336, 0.0015], ["Ga", 0.8419, 0.668, 0.9994], ["Ga", 0.8391, 0.1679, 0.0017], ["N", 0.1677, 0.6661, 0.0127], ["N", 0.3358, 0.0009, 0.0114], ["N", 0.1691, 0.1712, 0.014], ["N", 0.3377, 0.5078, 0.0138], ["N", 0.4984, 0.8346, 0.0116], ["N", 0.4964, 0.3292, 0.0137], ["N", 0.6705, 0.6609, 0.0126], ["N", 0.8302, 0.9944, 0.0126], ["N", 0.6717, 0.1682, 0.0137], ["N", 0.8374, 0.4974, 0.0121], ["N", 0.002, 0.8354, 0.0145], ["N", 0.0026, 0.3319, 0.0138], ["Ga", 0.1668, 0.6661, 0.0517], ["Ga", 0.3327, 0.0003, 0.0518], ["Ga", 0.1676, 0.1676, 0.0526], ["Ga", 0.3343, 0.5018, 0.0525], ["Ga", 0.499, 0.8325, 0.0519], ["Ga", 0.4989, 0.3324, 0.0522], ["Ga", 0.6677, 0.6653, 0.0519], ["Ga", 0.8329, 0.9989, 0.0522], ["Ga", 0.6677, 0.1675, 0.0528], ["Ga", 0.8348, 0.5002, 0.0515], ["Ga", 1.0, 0.833, 0.0527], ["Ga", 0.0006, 0.3339, 0.0525], ["N", 0.0, 0.5, 0.0649], ["N", 0.1667, 0.8333, 0.0649], ["N", 0.0, 0.0, 0.0649], ["N", 0.1667, 0.3333, 0.0649], ["N", 0.3333, 0.6667, 0.0649], ["N", 0.3333, 0.1667, 0.0649], ["N", 0.5, 0.5, 0.0649], ["N", 0.6667, 0.8333, 0.0649], ["N", 0.5, 0.0, 0.0649], ["N", 0.6667, 0.3333, 0.0649], ["N", 0.8333, 0.6667, 0.0649], ["N", 0.8333, 0.1667, 0.0649], ["Ga", 0.0, 0.5, 0.1042], ["Ga", 0.1667, 0.8333, 0.1042], ["Ga", 0.0, 0.0, 0.1042], ["Ga", 0.1667, 0.3333, 0.1042], ["Ga", 0.3333, 0.6667, 0.1042], ["Ga", 0.3333, 0.1667, 0.1042], ["Ga", 0.5, 0.5, 0.1042], ["Ga", 0.6667, 0.8333, 0.1042], ["Ga", 0.5, 0.0, 0.1042], ["Ga", 0.6667, 0.3333, 0.1042], ["Ga", 0.8333, 0.6667, 0.1042], ["Ga", 0.8333, 0.1667, 0.1042], ["N", 0.1667, 0.6667, 0.117], ["N", 0.3333, 1.0, 0.117], ["N", 0.1667, 0.1667, 0.117], ["N", 0.3333, 0.5, 0.117], ["N", 0.5, 0.8333, 0.117], ["N", 0.5, 0.3333, 0.117], ["N", 0.6667, 0.6667, 0.117], ["N", 0.8333, 1.0, 0.117], ["N", 0.6667, 0.1667, 0.117], ["N", 0.8333, 0.5, 0.117], ["N", 0.0, 0.8333, 0.117], ["N", 1.0, 0.3333, 0.117], ["Ga", 0.1667, 0.6667, 0.1563], ["Ga", 0.3333, 1.0, 0.1563], ["Ga", 0.1667, 0.1667, 0.1563], ["Ga", 0.3333, 0.5, 0.1563], ["Ga", 0.5, 0.8333, 0.1563], ["Ga", 0.5, 0.3333, 0.1563], ["Ga", 0.6667, 0.6667, 0.1563], ["Ga", 0.8333, 1.0, 0.1563], ["Ga", 0.6667, 0.1667, 0.1563], ["Ga", 0.8333, 0.5, 0.1563], ["Ga", 0.0, 0.8333, 0.1563], ["Ga", 1.0, 0.3333, 0.1563], ["N", 0.0, 0.5, 0.1691], ["N", 0.1667, 0.8333, 0.1691], ["N", 0.0, 0.0, 0.1691], ["N", 0.1667, 0.3333, 0.1691], ["N", 0.3333, 0.6667, 0.1691], ["N", 0.3333, 0.1667, 0.1691], ["N", 0.5, 0.5, 0.1691], ["N", 0.6667, 0.8333, 0.1691], ["N", 0.5, 0.0, 0.1691], ["N", 0.6667, 0.3333, 0.1691], ["N", 0.8333, 0.6667, 0.1691], ["N", 0.8333, 0.1667, 0.1691], ["Ga", 0.0, 0.5, 0.2083], ["Ga", 0.1667, 0.8333, 0.2083], ["Ga", 0.0, 0.0, 0.2083], ["Ga", 0.1667, 0.3333, 0.2083], ["Ga", 0.3333, 0.6667, 0.2083], ["Ga", 0.3333, 0.1667, 0.2083], ["Ga", 0.5, 0.5, 0.2083], ["Ga", 0.6667, 0.8333, 0.2083], ["Ga", 0.5, 0.0, 0.2083], ["Ga", 0.6667, 0.3333, 0.2083], ["Ga", 0.8333, 0.6667, 0.2083], ["Ga", 0.8333, 0.1667, 0.2083], ["N", 0.1667, 0.6667, 0.2212], ["N", 0.3333, 1.0, 0.2212], ["N", 0.1667, 0.1667, 0.2212], ["N", 0.3333, 0.5, 0.2212], ["N", 0.5, 0.8333, 0.2212], ["N", 0.5, 0.3333, 0.2212], ["N", 0.6667, 0.6667, 0.2212], ["N", 0.8333, 1.0, 0.2212], ["N", 0.6667, 0.1667, 0.2212], ["N", 0.8333, 0.5, 0.2212], ["N", 0.0, 0.8333, 0.2212], ["N", 1.0, 0.3333, 0.2212], ["H", 0.3333, 1.0, 0.2416], ["H", 0.1667, 0.1667, 0.2416], ["H", 0.3333, 0.5, 0.2416], ["H", 0.5, 0.8333, 0.2416], ["H", 0.6667, 0.6667, 0.2416], ["H", 0.6667, 0.1667, 0.2416], ["H", 0.8333, 0.5, 0.2416], ["H", 0.0, 0.8333, 0.2416], ["H", 1.0, 0.3333, 0.2416], ["O", 0.4729, 0.7996, 0.9314], ["O", 0.7046, 0.6237, 0.7005], ["O", 0.3304, 0.3991, 0.9253], ["O", 0.7458, 0.4404, 0.7153], ["O", 0.595, 0.7584, 0.9667], ["O", 0.9372, 0.2205, 0.7469], ["O", 0.9169, 0.1808, 0.5995], ["O", 0.6743, 0.2606, 0.9232], ["O", 0.1368, 0.8095, 0.9646], ["O", 0.7119, 0.349, 0.5979], ["B", 0.0056, 0.7246, 0.7807], ["B", 0.1217, 0.7166, 0.9106], ["O", 0.9458, 0.846, 0.7257], ["Mg", 0.2514, 0.4119, 0.8467], ["B", 0.1509, 0.4806, 0.9519], ["Mg", 0.3259, 0.3477, 0.6211], ["O", 0.5282, 0.8207, 0.7645], ["O", 0.7098, 0.9586, 0.9394], ["B", 0.2261, 0.7532, 0.6111], ["B", 0.8323, 0.6779, 0.6241], ["B", 0.8756, 0.9709, 0.7881], ["O", 0.2473, 0.7377, 0.9203], ["O", 0.08, 0.3392, 0.6796], ["O", 0.4206, 0.2354, 0.6853], ["O", 0.7755, 0.2673, 0.8308], ["O", 0.1078, 0.7283, 0.8834], ["O", 0.9412, 0.4098, 0.7227], ["O", 0.2206, 0.3672, 0.885], ["B", 0.7355, 0.3182, 0.8527], ["O", 0.0767, 0.3184, 0.8273], ["O", 0.2191, 0.5465, 0.6527], ["B", 0.0431, 0.3948, 0.8111], ["B", 0.2982, 0.6899, 0.6503], ["Mg", 0.9663, 0.1048, 0.829], ["B", 0.0084, 0.2318, 0.6617], ["B", 0.3716, 0.6377, 0.809], ["O", 0.204, 0.3815, 0.9647], ["O", 0.2883, 0.6324, 0.9595], ["Mg", 0.2738, 0.2246, 0.9006], ["B", 0.795, 0.9931, 0.6788], ["O", 0.3253, 0.0892, 0.8239], ["O", 0.6555, 0.1209, 0.6342], ["O", 0.8343, 0.9523, 0.7018], ["O", 0.7533, 0.3087, 0.8791], ["O", 0.7114, 0.2143, 0.7162], ["O", 0.9675, 0.4811, 0.5989], ["B", 0.3331, 0.7245, 0.9371], ["B", 0.0094, 0.3502, 0.735], ["O", 0.398, 0.1286, 0.6431], ["O", 0.8593, 0.9199, 0.7621], ["B", 0.9297, 0.7316, 0.6702], ["O", 0.229, 0.7525, 0.638], ["O", 0.6938, 0.6165, 0.6277], ["B", 0.8013, 0.3554, 0.7184], ["O", 0.0504, 0.9639, 0.5976], ["B", 0.4149, 0.0582, 0.8823], ["O", 0.17, 0.3255, 0.5975], ["O", 0.1383, 0.8825, 0.8485], ["O", 0.9857, 0.352, 0.7861], ["O", 0.5768, 0.9576, 0.7213], ["B", 0.0431, 0.2459, 0.6108], ["B", 0.4057, 0.129, 0.6161], ["O", 0.3747, 0.6284, 0.7379], ["O", 0.6691, 0.9121, 0.6668], ["O", 0.0226, 0.8423, 0.7688], ["B", 0.1613, 0.658, 0.8064], ["O", 0.4521, 0.4502, 0.966], ["O", 0.1514, 0.4227, 0.7384], ["O", 0.2803, 0.1375, 0.963], ["O", 0.0245, 0.0244, 0.966], ["O", 0.8306, 0.3613, 0.6373], ["O", 0.1538, 0.1094, 0.8388], ["O", 0.3338, 0.9197, 0.8751], ["O", 0.071, 0.2385, 0.6376], ["B", 0.9374, 0.8665, 0.7525], ["O", 0.466, 0.06, 0.6032], ["B", 0.2556, 0.5318, 0.7249], ["B", 0.1961, 0.8433, 0.869], ["B", 0.9366, 0.2236, 0.7743], ["O", 0.6324, 0.0058, 0.5916], ["O", 0.4135, 0.6016, 0.7847], ["B", 0.6311, 0.2238, 0.9486], ["O", 0.6279, 0.312, 0.9659], ["O", 0.3799, 0.3862, 0.657], ["O", 0.4918, 0.5084, 0.5999], ["B", 0.4799, 0.2077, 0.6641], ["B", 0.294, 0.1956, 0.8278], ["O", 0.368, 0.1478, 0.8838], ["B", 0.9062, 0.8832, 0.7029], ["O", 0.9504, 0.8564, 0.6786], ["B", 0.5909, 0.0611, 0.6113], ["O", 0.8425, 0.1595, 0.964], ["O", 0.9034, 0.1769, 0.9088], ["O", 0.0778, 0.5304, 0.8181], ["O", 0.6446, 0.7591, 0.5996], ["B", 0.7219, 0.3421, 0.8168], ["O", 0.5505, 0.0936, 0.8889], ["O", 0.4325, 0.7752, 0.6576], ["O", 0.2482, 0.5558, 0.6986], ["O", 0.1188, 0.7418, 0.7953], ["O", 0.4637, 0.4533, 0.7016], ["B", 0.4154, 0.3576, 0.6805], ["B", 0.5883, 0.8289, 0.9457], ["B", 0.5669, 0.5858, 0.6961], ["O", 0.599, 0.0837, 0.9576], ["O", 0.5387, 0.6833, 0.6863], ["B", 0.888, 0.1363, 0.8848], ["B", 0.3353, 0.4105, 0.9529], ["B", 0.6561, 0.219, 0.8971], ["O", 0.8945, 0.7157, 0.5981], ["O", 0.8864, 0.9209, 0.811], ["B", 0.7832, 0.5584, 0.7012], ["O", 0.3047, 0.7183, 0.5962], ["O", 0.3497, 0.192, 0.601], ["B", 0.1984, 0.0081, 0.8371], ["B", 0.7551, 0.5142, 0.7855], ["O", 0.6618, 0.5527, 0.7888], ["O", 0.9028, 0.6201, 0.6861], ["O", 0.8719, 0.0844, 0.8622], ["O", 0.0351, 0.4693, 0.9638], ["O", 0.9333, 0.7159, 0.6427], ["B", 0.1523, 0.0875, 0.9517], ["B", 0.1829, 0.4762, 0.6766], ["Mg", 0.5033, 0.5062, 0.809], ["O", 0.8822, 0.6788, 0.9641], ["O", 0.3041, 0.7118, 0.8069], ["O", 0.6416, 0.073, 0.7583], ["O", 0.3995, 0.5856, 0.8308], ["B", 0.0098, 0.7264, 0.9525], ["O", 0.3578, 0.3316, 0.8259], ["O", 0.8964, 0.1103, 0.7903], ["O", 0.1282, 0.1081, 0.9258], ["B", 0.2286, 0.4144, 0.9103], ["O", 0.8822, 0.122, 0.6683], ["B", 0.0334, 0.8375, 0.6005], ["B", 0.7023, 0.2518, 0.6446], ["B", 0.4363, 0.6814, 0.7615], ["Mg", 0.9407, 0.0847, 0.9373], ["B", 0.6518, 0.0973, 0.7305], ["B", 0.5745, 0.9348, 0.7491], ["B", 0.7166, 0.0707, 0.9529], ["B", 0.8402, 0.3991, 0.6104], ["O", 0.0116, 0.6931, 0.9259], ["O", 0.1526, 0.4613, 0.9234], ["O", 0.677, 0.3883, 0.8395], ["O", 0.8915, 0.5966, 0.7773], ["O", 0.7253, 0.3753, 0.7914], ["O", 0.6234, 0.2727, 0.663], ["B", 0.5481, 0.7883, 0.671], ["O", 0.1465, 0.8113, 0.5981], ["B", 0.6068, 0.6314, 0.6088]]}, "structure_after_r2scan": {"lattice_angstrom": [[9.567, 5.524, 0.0], [-9.567, 5.524, 0.0], [0.0, 0.0, 49.864]], "sites_fractional": [["Ga", 0.9965, 0.4972, 0.5623], ["Ga", 0.1717, 0.8317, 0.5585], ["Ga", 0.0037, 0.9992, 0.5631], ["Ga", 0.1637, 0.3331, 0.5618], ["Ga", 0.3296, 0.6709, 0.5629], ["Ga", 0.3352, 0.1685, 0.5633], ["Ga", 0.4984, 0.501, 0.5618], ["Ga", 0.6623, 0.8298, 0.5649], ["Ga", 0.5118, 0.0008, 0.5627], ["Ga", 0.6738, 0.3368, 0.5622], ["Ga", 0.8366, 0.6689, 0.5595], ["Ga", 0.8381, 0.1656, 0.5658], ["N", 0.1622, 0.6619, 0.5484], ["N", 0.3406, 0.0024, 0.5508], ["N", 0.1682, 0.1663, 0.55], ["N", 0.3315, 0.5028, 0.5504], ["N", 0.4997, 0.8292, 0.5494], ["N", 0.503, 0.3347, 0.5504], ["N", 0.6681, 0.6656, 0.5495], ["N", 0.8331, 0.9956, 0.552], ["N", 0.675, 0.1709, 0.5497], ["N", 0.8352, 0.5039, 0.5485], ["N", 0.0042, 0.8345, 0.5482], ["N", 0.9991, 0.3327, 0.5492], ["Ga", 0.1657, 0.6646, 0.5099], ["Ga", 0.3358, 0.0016, 0.5108], ["Ga", 0.1667, 0.1665, 0.5108], ["Ga", 0.3326, 0.5007, 0.5109], ["Ga", 0.5003, 0.8325, 0.5108], ["Ga", 0.5011, 0.3338, 0.511], ["Ga", 0.6666, 0.667, 0.5105], ["Ga", 0.8327, 0.9996, 0.5119], ["Ga", 0.6689, 0.1676, 0.511], ["Ga", 0.8337, 0.5002, 0.51], ["Ga", 0.0001, 0.8339, 0.5096], ["Ga", 0.9991, 0.3327, 0.5108], ["N", 0.0, 0.5, 0.4978], ["N", 0.1667, 0.8333, 0.4978], ["N", 0.0, 0.0, 0.4978], ["N", 0.1667, 0.3333, 0.4978], ["N", 0.3333, 0.6667, 0.4978], ["N", 0.3333, 0.1667, 0.4978], ["N", 0.5, 0.5, 0.4978], ["N", 0.6667, 0.8333, 0.4978], ["N", 0.5, 0.0, 0.4978], ["N", 0.6667, 0.3333, 0.4978], ["N", 0.8333, 0.6667, 0.4978], ["N", 0.8333, 0.1667, 0.4978], ["Ga", 0.0, 0.5, 0.4585], ["Ga", 0.1667, 0.8333, 0.4585], ["Ga", 0.0, 0.0, 0.4585], ["Ga", 0.1667, 0.3333, 0.4585], ["Ga", 0.3333, 0.6667, 0.4585], ["Ga", 0.3333, 0.1667, 0.4585], ["Ga", 0.5, 0.5, 0.4585], ["Ga", 0.6667, 0.8333, 0.4585], ["Ga", 0.5, 0.0, 0.4585], ["Ga", 0.6667, 0.3333, 0.4585], ["Ga", 0.8333, 0.6667, 0.4585], ["Ga", 0.8333, 0.1667, 0.4585], ["N", 0.1667, 0.6667, 0.4457], ["N", 0.3333, 1.0, 0.4457], ["N", 0.1667, 0.1667, 0.4457], ["N", 0.3333, 0.5, 0.4457], ["N", 0.5, 0.8333, 0.4457], ["N", 0.5, 0.3333, 0.4457], ["N", 0.6667, 0.6667, 0.4457], ["N", 0.8333, 1.0, 0.4457], ["N", 0.6667, 0.1667, 0.4457], ["N", 0.8333, 0.5, 0.4457], ["N", 0.0, 0.8333, 0.4457], ["N", 1.0, 0.3333, 0.4457], ["Ga", 0.1667, 0.6667, 0.4064], ["Ga", 0.3333, 1.0, 0.4064], ["Ga", 0.1667, 0.1667, 0.4064], ["Ga", 0.3333, 0.5, 0.4064], ["Ga", 0.5, 0.8333, 0.4064], ["Ga", 0.5, 0.3333, 0.4064], ["Ga", 0.6667, 0.6667, 0.4064], ["Ga", 0.8333, 1.0, 0.4064], ["Ga", 0.6667, 0.1667, 0.4064], ["Ga", 0.8333, 0.5, 0.4064], ["Ga", 0.0, 0.8333, 0.4064], ["Ga", 1.0, 0.3333, 0.4064], ["N", 0.0, 0.5, 0.3936], ["N", 0.1667, 0.8333, 0.3936], ["N", 0.0, 0.0, 0.3936], ["N", 0.1667, 0.3333, 0.3936], ["N", 0.3333, 0.6667, 0.3936], ["N", 0.3333, 0.1667, 0.3936], ["N", 0.5, 0.5, 0.3936], ["N", 0.6667, 0.8333, 0.3936], ["N", 0.5, 0.0, 0.3936], ["N", 0.6667, 0.3333, 0.3936], ["N", 0.8333, 0.6667, 0.3936], ["N", 0.8333, 0.1667, 0.3936], ["Ga", 0.0, 0.5, 0.3543], ["Ga", 0.1667, 0.8333, 0.3543], ["Ga", 0.0, 0.0, 0.3543], ["Ga", 0.1667, 0.3333, 0.3543], ["Ga", 0.3333, 0.6667, 0.3543], ["Ga", 0.3333, 0.1667, 0.3543], ["Ga", 0.5, 0.5, 0.3543], ["Ga", 0.6667, 0.8333, 0.3543], ["Ga", 0.5, 0.0, 0.3543], ["Ga", 0.6667, 0.3333, 0.3543], ["Ga", 0.8333, 0.6667, 0.3543], ["Ga", 0.8333, 0.1667, 0.3543], ["N", 0.1667, 0.6667, 0.3415], ["N", 0.3333, 1.0, 0.3415], ["N", 0.1667, 0.1667, 0.3415], ["N", 0.3333, 0.5, 0.3415], ["N", 0.5, 0.8333, 0.3415], ["N", 0.5, 0.3333, 0.3415], ["N", 0.6667, 0.6667, 0.3415], ["N", 0.8333, 1.0, 0.3415], ["N", 0.6667, 0.1667, 0.3415], ["N", 0.8333, 0.5, 0.3415], ["N", 0.0, 0.8333, 0.3415], ["N", 1.0, 0.3333, 0.3415], ["H", 0.3333, 1.0, 0.321], ["H", 0.1667, 0.1667, 0.321], ["H", 0.3333, 0.5, 0.321], ["H", 0.5, 0.8333, 0.321], ["H", 0.6667, 0.6667, 0.321], ["H", 0.6667, 0.1667, 0.321], ["H", 0.8333, 0.5, 0.321], ["H", 0.0, 0.8333, 0.321], ["H", 1.0, 0.3333, 0.321], ["Ga", 0.0012, 0.4973, 0.9994], ["Ga", 0.1628, 0.8319, 0.9997], ["Ga", 0.0014, 0.0009, 0.0015], ["Ga", 0.1702, 0.3383, 0.0025], ["Ga", 0.3295, 0.666, 0.9984], ["Ga", 0.3283, 0.167, 0.9977], ["Ga", 0.4958, 0.4961, 0.0003], ["Ga", 0.6603, 0.8217, 0.0007], ["Ga", 0.5068, 0.0079, 0.0013], ["Ga", 0.6612, 0.3324, 0.0017], ["Ga", 0.8404, 0.668, 0.9992], ["Ga", 0.8376, 0.1685, 0.0015], ["N", 0.1662, 0.6664, 0.0128], ["N", 0.3353, 0.0016, 0.0109], ["N", 0.167, 0.1703, 0.0137], ["N", 0.3357, 0.5079, 0.0138], ["N", 0.4964, 0.8349, 0.0119], ["N", 0.4932, 0.329, 0.0136], ["N", 0.6684, 0.6598, 0.0124], ["N", 0.8278, 0.9939, 0.0122], ["N", 0.6716, 0.1693, 0.014], ["N", 0.8338, 0.4969, 0.0122], ["N", 0.001, 0.8362, 0.0141], ["N", 0.0009, 0.3312, 0.014], ["Ga", 0.1669, 0.6666, 0.0516], ["Ga", 0.3331, 0.0006, 0.0512], ["Ga", 0.1675, 0.1674, 0.0523], ["Ga", 0.3342, 0.5019, 0.0524], ["Ga", 0.4984, 0.8329, 0.0518], ["Ga", 0.4981, 0.3323, 0.0521], ["Ga", 0.6673, 0.6649, 0.0517], ["Ga", 0.8327, 0.9989, 0.0519], ["Ga", 0.6675, 0.1674, 0.0527], ["Ga", 0.8339, 0.4999, 0.0516], ["Ga", 1.0, 0.8334, 0.0524], ["Ga", 0.0002, 0.3335, 0.0526], ["N", 0.0, 0.5, 0.0649], ["N", 0.1667, 0.8333, 0.0649], ["N", 0.0, 0.0, 0.0649], ["N", 0.1667, 0.3333, 0.0649], ["N", 0.3333, 0.6667, 0.0649], ["N", 0.3333, 0.1667, 0.0649], ["N", 0.5, 0.5, 0.0649], ["N", 0.6667, 0.8333, 0.0649], ["N", 0.5, 0.0, 0.0649], ["N", 0.6667, 0.3333, 0.0649], ["N", 0.8333, 0.6667, 0.0649], ["N", 0.8333, 0.1667, 0.0649], ["Ga", 0.0, 0.5, 0.1042], ["Ga", 0.1667, 0.8333, 0.1042], ["Ga", 0.0, 0.0, 0.1042], ["Ga", 0.1667, 0.3333, 0.1042], ["Ga", 0.3333, 0.6667, 0.1042], ["Ga", 0.3333, 0.1667, 0.1042], ["Ga", 0.5, 0.5, 0.1042], ["Ga", 0.6667, 0.8333, 0.1042], ["Ga", 0.5, 0.0, 0.1042], ["Ga", 0.6667, 0.3333, 0.1042], ["Ga", 0.8333, 0.6667, 0.1042], ["Ga", 0.8333, 0.1667, 0.1042], ["N", 0.1667, 0.6667, 0.117], ["N", 0.3333, 1.0, 0.117], ["N", 0.1667, 0.1667, 0.117], ["N", 0.3333, 0.5, 0.117], ["N", 0.5, 0.8333, 0.117], ["N", 0.5, 0.3333, 0.117], ["N", 0.6667, 0.6667, 0.117], ["N", 0.8333, 1.0, 0.117], ["N", 0.6667, 0.1667, 0.117], ["N", 0.8333, 0.5, 0.117], ["N", 0.0, 0.8333, 0.117], ["N", 1.0, 0.3333, 0.117], ["Ga", 0.1667, 0.6667, 0.1563], ["Ga", 0.3333, 1.0, 0.1563], ["Ga", 0.1667, 0.1667, 0.1563], ["Ga", 0.3333, 0.5, 0.1563], ["Ga", 0.5, 0.8333, 0.1563], ["Ga", 0.5, 0.3333, 0.1563], ["Ga", 0.6667, 0.6667, 0.1563], ["Ga", 0.8333, 1.0, 0.1563], ["Ga", 0.6667, 0.1667, 0.1563], ["Ga", 0.8333, 0.5, 0.1563], ["Ga", 0.0, 0.8333, 0.1563], ["Ga", 1.0, 0.3333, 0.1563], ["N", 0.0, 0.5, 0.1691], ["N", 0.1667, 0.8333, 0.1691], ["N", 0.0, 0.0, 0.1691], ["N", 0.1667, 0.3333, 0.1691], ["N", 0.3333, 0.6667, 0.1691], ["N", 0.3333, 0.1667, 0.1691], ["N", 0.5, 0.5, 0.1691], ["N", 0.6667, 0.8333, 0.1691], ["N", 0.5, 0.0, 0.1691], ["N", 0.6667, 0.3333, 0.1691], ["N", 0.8333, 0.6667, 0.1691], ["N", 0.8333, 0.1667, 0.1691], ["Ga", 0.0, 0.5, 0.2083], ["Ga", 0.1667, 0.8333, 0.2083], ["Ga", 0.0, 0.0, 0.2083], ["Ga", 0.1667, 0.3333, 0.2083], ["Ga", 0.3333, 0.6667, 0.2083], ["Ga", 0.3333, 0.1667, 0.2083], ["Ga", 0.5, 0.5, 0.2083], ["Ga", 0.6667, 0.8333, 0.2083], ["Ga", 0.5, 0.0, 0.2083], ["Ga", 0.6667, 0.3333, 0.2083], ["Ga", 0.8333, 0.6667, 0.2083], ["Ga", 0.8333, 0.1667, 0.2083], ["N", 0.1667, 0.6667, 0.2212], ["N", 0.3333, 1.0, 0.2212], ["N", 0.1667, 0.1667, 0.2212], ["N", 0.3333, 0.5, 0.2212], ["N", 0.5, 0.8333, 0.2212], ["N", 0.5, 0.3333, 0.2212], ["N", 0.6667, 0.6667, 0.2212], ["N", 0.8333, 1.0, 0.2212], ["N", 0.6667, 0.1667, 0.2212], ["N", 0.8333, 0.5, 0.2212], ["N", 0.0, 0.8333, 0.2212], ["N", 1.0, 0.3333, 0.2212], ["H", 0.3333, 1.0, 0.2416], ["H", 0.1667, 0.1667, 0.2416], ["H", 0.3333, 0.5, 0.2416], ["H", 0.5, 0.8333, 0.2416], ["H", 0.6667, 0.6667, 0.2416], ["H", 0.6667, 0.1667, 0.2416], ["H", 0.8333, 0.5, 0.2416], ["H", 0.0, 0.8333, 0.2416], ["H", 1.0, 0.3333, 0.2416], ["O", 0.4633, 0.7924, 0.9314], ["O", 0.6781, 0.6504, 0.7102], ["O", 0.3214, 0.4059, 0.9252], ["O", 0.7207, 0.471, 0.7252], ["O", 0.5787, 0.747, 0.9677], ["O", 0.9245, 0.2447, 0.7504], ["O", 0.9099, 0.1894, 0.6001], ["O", 0.6675, 0.2261, 0.9259], ["O", 0.1338, 0.8075, 0.9641], ["O", 0.7159, 0.3538, 0.598], ["B", 0.9672, 0.722, 0.7792], ["B", 0.1164, 0.7155, 0.9095], ["O", 0.9771, 0.8711, 0.7204], ["Mg", 0.1924, 0.426, 0.8506], ["B", 0.1378, 0.4757, 0.9526], ["Mg", 0.3293, 0.3632, 0.6212], ["O", 0.5049, 0.8498, 0.7745], ["O", 0.6997, 0.9467, 0.9409], ["B", 0.2371, 0.769, 0.6117], ["B", 0.8289, 0.6723, 0.6241], ["B", 0.946, 0.0111, 0.7848], ["O", 0.2391, 0.7281, 0.9187], ["O", 0.0774, 0.3822, 0.6829], ["O", 0.4894, 0.3435, 0.6836], ["O", 0.746, 0.3202, 0.8378], ["O", 0.1028, 0.7302, 0.8823], ["O", 0.915, 0.4378, 0.7301], ["O", 0.1942, 0.3605, 0.8862], ["B", 0.6934, 0.3643, 0.8589], ["O", 0.015, 0.2919, 0.8338], ["O", 0.2203, 0.5965, 0.6592], ["B", 0.9885, 0.3736, 0.8175], ["B", 0.3072, 0.737, 0.656], ["Mg", 0.9436, 0.0902, 0.8302], ["B", 0.0045, 0.2776, 0.6646], ["B", 0.3224, 0.6567, 0.8152], ["O", 0.196, 0.3811, 0.9651], ["O", 0.2764, 0.6296, 0.9594], ["Mg", 0.2306, 0.2018, 0.8931], ["B", 0.8029, 0.0414, 0.6844], ["O", 0.2845, 0.1114, 0.8234], ["O", 0.657, 0.1286, 0.6352], ["O", 0.867, 0.9962, 0.7023], ["O", 0.6969, 0.3453, 0.8854], ["O", 0.6812, 0.244, 0.7269], ["O", 0.9713, 0.4839, 0.5986], ["B", 0.3225, 0.7174, 0.9367], ["B", 0.988, 0.3808, 0.7413], ["O", 0.4443, 0.2306, 0.6416], ["O", 0.949, 0.9785, 0.7584], ["B", 0.887, 0.7163, 0.6703], ["O", 0.256, 0.7981, 0.6379], ["O", 0.6901, 0.6156, 0.6268], ["B", 0.7741, 0.3842, 0.7275], ["O", 0.0473, 0.9624, 0.5978], ["B", 0.4092, 0.0593, 0.8815], ["O", 0.1626, 0.3277, 0.5988], ["O", 0.1311, 0.8921, 0.8491], ["O", 0.93, 0.3371, 0.7926], ["O", 0.5469, 0.9891, 0.7323], ["B", 0.0342, 0.2634, 0.6126], ["B", 0.4219, 0.1735, 0.6168], ["O", 0.348, 0.673, 0.7451], ["O", 0.6646, 0.9704, 0.6782], ["O", 0.0497, 0.8296, 0.7623], ["B", 0.1034, 0.64, 0.8114], ["O", 0.4423, 0.4433, 0.9659], ["O", 0.1284, 0.4632, 0.7457], ["O", 0.2711, 0.1353, 0.9623], ["O", 0.0156, 0.0235, 0.965], ["O", 0.8387, 0.3661, 0.637], ["O", 0.1393, 0.1211, 0.8514], ["O", 0.3293, 0.9212, 0.8738], ["O", 0.0574, 0.2798, 0.6398], ["B", 0.9907, 0.8926, 0.7475], ["O", 0.4624, 0.0834, 0.6071], ["B", 0.2306, 0.5734, 0.732], ["B", 0.1909, 0.8479, 0.8684], ["B", 0.912, 0.225, 0.7775], ["O", 0.6078, 0.0027, 0.5938], ["O", 0.3716, 0.6256, 0.7914], ["B", 0.6164, 0.2023, 0.9508], ["O", 0.6053, 0.2902, 0.9668], ["O", 0.3627, 0.4246, 0.6566], ["O", 0.4899, 0.5185, 0.5992], ["B", 0.5271, 0.2826, 0.6644], ["B", 0.2578, 0.2127, 0.8336], ["O", 0.3605, 0.1469, 0.8842], ["B", 0.9125, 0.9037, 0.7006], ["O", 0.9048, 0.844, 0.6758], ["B", 0.581, 0.0711, 0.6132], ["O", 0.834, 0.1547, 0.9634], ["O", 0.8701, 0.1275, 0.9029], ["O", 0.0536, 0.5139, 0.8252], ["O", 0.6523, 0.7678, 0.5994], ["B", 0.705, 0.4034, 0.8233], ["O", 0.5464, 0.0981, 0.8877], ["O", 0.4329, 0.8219, 0.6672], ["O", 0.2249, 0.596, 0.7055], ["O", 0.0197, 0.678, 0.7994], ["O", 0.4342, 0.5071, 0.7008], ["B", 0.4227, 0.4214, 0.6791], ["B", 0.5751, 0.8179, 0.9464], ["B", 0.5498, 0.6345, 0.7042], ["O", 0.5853, 0.0631, 0.9617], ["O", 0.5437, 0.7535, 0.7009], ["B", 0.8334, 0.0694, 0.8804], ["B", 0.327, 0.4107, 0.9526], ["B", 0.6351, 0.2226, 0.8992], ["O", 0.8951, 0.7142, 0.5986], ["O", 0.9817, 0.9708, 0.8068], ["B", 0.7439, 0.574, 0.7079], ["O", 0.3053, 0.7206, 0.5971], ["O", 0.3464, 0.209, 0.6], ["B", 0.1778, 0.0215, 0.8404], ["B", 0.7134, 0.5582, 0.789], ["O", 0.6023, 0.5681, 0.7937], ["O", 0.837, 0.6051, 0.687], ["O", 0.8046, 0.0102, 0.8581], ["O", 0.0228, 0.4662, 0.9646], ["O", 0.92, 0.6995, 0.6441], ["B", 0.1445, 0.089, 0.9507], ["B", 0.176, 0.5211, 0.6824], ["Mg", 0.4526, 0.5249, 0.8159], ["O", 0.8789, 0.6748, 0.9638], ["O", 0.2465, 0.7237, 0.8118], ["O", 0.6397, 0.1038, 0.7686], ["O", 0.3466, 0.6034, 0.8372], ["B", 0.0066, 0.725, 0.952], ["O", 0.3071, 0.3465, 0.8307], ["O", 0.8962, 0.1076, 0.7899], ["O", 0.1194, 0.1118, 0.9249], ["B", 0.2122, 0.4087, 0.9115], ["O", 0.879, 0.1687, 0.6725], ["B", 0.0331, 0.8376, 0.6008], ["B", 0.7156, 0.2575, 0.6467], ["B", 0.4059, 0.714, 0.7694], ["Mg", 0.9296, 0.0802, 0.9355], ["B", 0.6312, 0.1278, 0.7411], ["B", 0.5564, 0.9659, 0.7596], ["B", 0.7067, 0.0575, 0.9543], ["B", 0.8445, 0.4016, 0.6103], ["O", 0.0081, 0.6963, 0.9251], ["O", 0.1313, 0.4507, 0.9246], ["O", 0.6455, 0.4417, 0.8448], ["O", 0.8273, 0.6576, 0.7746], ["O", 0.7267, 0.4432, 0.798], ["O", 0.6496, 0.2834, 0.6672], ["B", 0.5458, 0.8456, 0.6829], ["O", 0.1465, 0.8123, 0.598], ["B", 0.6077, 0.6382, 0.6083]]}, "definitions": "The barrier for holes is the channel's valence edge less the insulator's, and that for electrons is the insulator's conduction edge less the channel's. By our own rule, the glass's valence edge passes over one filled level for every 20 anions, which in oxides usually puts it 0.2 to 0.7 eV under the highest, and with nitrogen can put it further. Its conduction edge passes over up to as many empty levels that are spread over fewer than ten atoms.", "run_times": ["r²SCAN and HSE06 on the channel's crystal (4 atoms): 11 s on 16 vCPUs (Intel Xeon).", "melt, quench and vibrations of the glass with PET-MAD, 6 runs (130 atoms): 1,581 to 2,892 s each on 4 vCPUs (AMD EPYC, Intel Xeon).", "r²SCAN relaxation of the glass in the DFT code, 6 runs (130 atoms): 589 to 1,254 s each on 16 vCPUs (Intel Xeon).", "levels of the glass in the DFT code, once with HSE06 and twice with dielectric-dependent PBE0, 6 runs (130 atoms): 321 to 657 s each on 16 vCPUs (Intel Xeon).", "melt and quench of the insulator on the channel with PET-MAD, 10 runs (319 atoms): 983 to 3,381 s each on 16 vCPUs (AMD EPYC, Intel Xeon).", "r²SCAN relaxation of the stack in the DFT code, 10 runs (409 atoms): 457 to 1,528 s each on 16 vCPUs (Intel Xeon)."]}